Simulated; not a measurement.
{"formula": "Sr2YMnO5", "space_group": "Cmc2_1", "property": "magnetic ordering temperature, exchange couplings and magnons", "method": {"name": "r²SCAN+U (U = 1.7 eV on Mn) fit to collinear orders' energies, with a classical Monte Carlo", "program": "The DFT code and UppASD 6.0.2", "known_error": "On oxides and fluorides with a U it was mostly too low, and came within a quarter of the measured ordering temperature for 7 of 9 in our first test but only 1 of 11 in a second, where it gave 0.1 to 2 times the measured one, and it was far too high for a ferromagnetic iodide."}, "notes": ["The couplings are from the energies of collinear orders, with the relaxed crystal held. 12 runs were made, in cells of up to 36 atoms. The k-meshes have 16 to 48 points.", "The Curie–Weiss temperature is much rougher than an ordering temperature, and can have the wrong sign where couplings compete.", "A coupling's neighbours are the number of such pairs that an atom of its first site has, on average.", "With the same couplings, quantum spins S would have mean-field and Curie–Weiss temperatures (S + 1)/S times as large as these classical ones.", "With a U the couplings and magnons may still be too strong. Classical spins order too low, which can hide that in the temperature.", "The remaining notes are on the crystal's structure and ground state.", "In our tests on oxides, the gap in r²SCAN with a U missed measured ones by 0.5 eV on average, and was about as often too wide as too narrow.", "r²SCAN+U can choose the wrong magnetic order, or give one to a crystal that really has none."], "caution": "Some of these results are doubtful; see the notes after them.", "values": {"neel_temperature_K": null, "mean_field_temperature_K": 105, "curie_weiss_temperature_K": -92, "model_keeps_the_order": true, "magnon_bandwidth_meV": 14, "fastest_magnon_speed_km_per_s": 6.9, "mean_spins_with_what_they_induce_μB": {"Mn": 4.0}, "chief_couplings": [{"pair": "Mn–Mn", "distance_Å": 3.45, "neighbours": 2, "spins": "opposed", "J_meV": -13.2}, {"pair": "Mn–Mn", "distance_Å": 5.67, "neighbours": 2, "spins": "opposed", "J_meV": 0.12}, {"pair": "Mn–Mn", "distance_Å": 6.64, "neighbours": 4, "spins": "parallel", "J_meV": 0.24}, {"pair": "Mn–Mn", "distance_Å": 6.87, "neighbours": 4, "spins": "half opposed", "J_meV": 0.36}]}, "structure": {"cell": {"a": 3.452, "b": 13.289, "c": 11.279}, "sites": [["Sr", "4a", 0, 0.0896, 0], ["Sr", "4a", 0, 0.149, 0.3767], ["Y", "4a", 0, 0.2107, 0.657], ["Mn", "4a", 0, 0.4782, 0.2365], ["O", "4a", 0, 0.0456, 0.6462], ["O", "4a", 0, 0.2726, 0.0252], ["O", "4a", 0, 0.3322, 0.2823], ["O", "4a", 0, 0.3789, 0.6951], ["O", "4a", 0, 0.4858, 0.9006]], "relaxed_in": "r²SCAN+U (U = 1.7 eV on Mn)", "starting_structure": "a calculated one from the Alexandria database"}, "ground_state": {"method": "r²SCAN+U", "program": "dft", "energy_above_hull_meV_per_atom": 92, "magnetic_order": "antiferromagnetic"}, "notes_on_the_results": {"notes": ["They are fitted to E = −Σ J e·e over pairs of unit vectors, so a positive J favours parallel spins. There are 4 couplings, out to 6.9 Å, which take in those of longer bonds. The fit misses the energies by 0.04 meV per spin, where those energies span 28 meV per spin.", "All of one atom's couplings add up to: Mn +27.1 meV. In such a sum each counts as positive where it favours this order. In the model, parallel spins lie 25 meV per spin above this order, with the structure held.", "In the model this order is stable against every small turn, so no spiral, canting or other order lies lower.", "In a classical Monte Carlo (UppASD) it orders at 13 K, against 105 K in mean field. Many other orders have almost the same energy, and the order in which the simulated sample began may only be frozen in, so the Monte Carlo's figure is an upper bound.", "The magnons are from linear spin-wave theory without anisotropy. The long waves' speed in the slowest direction couldn't be settled."]}, "run_times": {"this_property": ["r²SCAN+U single point, 7 runs (36 atoms, spin-polarised): from 24 s to 30 s (both of those: 18 k-points) on 16 vCPUs (AMD EPYC), summing to 3.2 min.", "r²SCAN+U single point, 5 runs (spin-polarised): from 33 s (18 atoms, 48 k-points) to 68 s (36 atoms, 16 k-points) on 4 vCPUs (AMD EPYC), summing to 4.3 min.", "UppASD, classical Heisenberg Monte Carlo temperature scan with the model's ground state and spin waves (4 spins and 24 couplings per cell, supercells of some thousands of spins): 14 s on 16 vCPUs (Intel Xeon).", "Together these used 72 vCPU-minutes."]}}